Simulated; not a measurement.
{"material": "amorphous C₅₆Si₃₅H₉ at 2.384 g/cm³", "family": "covalent amorphous films", "design": {"base": "C", "second": "Si", "second_percent": 35, "third": "H", "third_percent": 9, "fourth": null, "fourth_percent": 0, "packing": 91}, "nominal_atomic_percent": {"C": 56.0, "H": 9.0, "Si": 35.0}, "method": "One cell of this glass, which learned potentials quenched from the melt and DFT then relaxed. One cell's values scatter about the glass's. Springs hindered gas molecules from forming while it was hot, and where there is Si they also hinder any O from bonding to C or H. The density is an input. So fast a quench leaves far more dangling bonds than a real film has, and the composition may really crystallise or unmix. VASP then calculated the cells in r²SCAN+rVV10 at one k-point, without spin. A cell counts as relaxed if no force is over 0.15 eV/Å. A learned potential proposes how the ions follow a strain or a field, and directions in which it slides are pinned. That can leave one cell's modulus a fifth too high. The moduli are Voigt's averages, an upper bound. Neighbours are counted within 0.4 Å of the sum of their covalent radii but not across four-membered rings, and their means are over the atoms other than hydrogen. The mean bond length averages each kind of bond's median, and leaves out bonds to hydrogen. The formation energy is from the elements' crystals and molecules, whose runs had their own cutoff and k-meshes, with no correction. The electrons' responses are plain r²SCAN's. The spectrum is of independent electrons on a finer mesh, with the empty bands raised by HSE06's shift. The index is at 633 nm, from ε∞ in a finite field, with that spectrum's dispersion. A defect's absorption can pull a cell's index below √ε∞.", "check_against_measurements": {"summary": "Against measurements on deposited films, at their measured densities, this method's mean error, and its root-mean-square error in a change, were: Young's modulus 15% high and 31% (9 cases, and 4 with no value); index 31% high and 76% (10 cases, and 7 with no value); dielectric constant κ 4% low and 23% (13 cases, and 1 with no value). Over amorphous materials of all sorts, they were 1% high and 2% for 50 bond lengths, and 1% high and 13% for 53 coordination numbers. The index did no better than predicting no change. No formation energy or thermal conductivity was compared.", "properties": {"Young's modulus": {"bar": "missed, with an error in a change of 31%, against a bar of 22% and 143% for predicting no change", "least_change_taken_as_resolved": "37%"}, "dielectric constant κ": {"bar": "missed, with an error in a change of 23%, against a bar of 15% and 40% for predicting no change", "least_change_taken_as_resolved": "27%"}, "mean bond length": {"bar": "missed, with an error in a change of 2.7% among films, against a bar of 2% and 22% for predicting no change", "least_change_taken_as_resolved": "4%"}, "mean coordination number": {"bar": "missed, with an error in a change of 13% (15% among films), against a bar of 10% and 69% for predicting no change", "least_change_taken_as_resolved": "17%"}}, "failed": {"refractive index": "an error in a change of 76%, against a bar of 3.5% and 18% for predicting no change"}}, "atoms_in_the_cell": {"C": 62, "H": 10, "Si": 39}, "density_g_per_cm3": 2.384, "youngs_modulus_gpa": 208.544, "mean_coordination": 3.822, "mean_bond_length_angstrom": 1.835, "formation_energy_ev_per_atom": 0.346, "pressure_gpa": -3.458, "bulk_modulus_gpa": 119.599, "shear_modulus_gpa": 86.219, "failures": [], "structure_from_the_learned_potential": {"cubic_cell_side_angstrom": 10.882, "positions_angstrom": {"C": [[1.756, 4.088, 1.041], [3.821, 6.752, 7.177], [4.907, 1.378, 4.36], [4.826, 7.502, 8.072], [9.186, 1.813, 4.27], [10.307, 7.016, 6.285], [9.997, 2.509, 7.178], [3.479, 6.897, 0.976], [3.45, 2.272, 1.914], [4.971, 4.961, 1.136], [2.177, 10.244, 6.675], [0.356, 7.111, 0.279], [7.997, 6.279, 0.585], [2.617, 2.635, 7.353], [7.218, 1.175, 6.243], [5.634, 8.636, 10.493], [4.202, 3.313, 9.763], [9.483, 5.646, 8.778], [0.015, 3.76, 6.853], [5.629, 2.54, 4.251], [2.416, 4.283, 4.741], [5.872, 5.875, 6.5], [5.743, 6.556, 5.076], [0.776, 2.575, 9.979], [5.361, 3.663, 5.107], [1.672, 5.284, 8.98], [0.027, 9.043, 4.2], [1.142, 1.7, 4.78], [7.876, 9.267, 1.726], [7.804, 9.238, 4.709], [6.388, 5.844, 8.973], [10.378, 10.178, 3.295], [1.98, 6.406, 2.96], [8.575, 6.932, 3.567], [4.18, 5.899, 0.142], [6.066, 1.977, 1.406], [6.185, 1.845, 7.085], [1.587, 2.716, 0.401], [2.105, 8.196, 9.142], [10.469, 7.749, 1.231], [4.444, 5.361, 7.022], [6.213, 6.752, 7.695], [3.2, 8.916, 4.465], [4.244, 7.523, 2.192], [4.263, 1.049, 5.65], [2.448, 1.761, 0.944], [5.222, 9.297, 6.436], [2.018, 9.393, 1.31], [9.634, 2.065, 2.843], [8.286, 1.374, 3.149], [8.447, 4.417, 5.721], [7.198, 4.552, 2.988], [6.43, 3.119, 7.661], [4.538, 10.326, 1.751], [4.857, 1.387, 6.997], [5.766, 7.474, 2.348], [3.351, 6.366, 2.429], [3.53, 0.102, 9.536], [4.225, 5.096, 2.534], [4.76, 9.002, 7.86], [1.02, 7.094, 6.132], [10.718, 4.796, 3.804]], "H": [[10.059, 7.627, 7.161], [9.662, 3.029, 2.347], [10.562, 1.572, 7.245], [6.816, 1.241, 5.209], [6.333, 0.127, 9.205], [6.719, 1.35, 0.801], [7.049, 7.442, 7.539], [9.477, 2.635, 8.135], [10.636, 2.924, 10.168], [0.714, 1.516, 9.713]], "Si": [[0.81, 5.286, 2.177], [3.689, 3.916, 6.06], [6.919, 2.684, 2.861], [0.438, 9.073, 2.188], [6.104, 9.042, 1.286], [5.549, 5.075, 3.915], [6.635, 5.739, 1.604], [2.867, 9.645, 8.355], [3.025, 10.855, 0.497], [2.09, 7.919, 0.095], [2.914, 3.82, 2.794], [3.431, 9.102, 2.593], [8.471, 10.309, 3.045], [8.692, 7.573, 1.661], [8.704, 2.427, 5.88], [2.195, 1.229, 6.114], [8.787, 5.121, 3.959], [4.747, 1.056, 2.486], [0.074, 6.012, 9.693], [4.82, 3.119, 0.668], [9.711, 5.247, 6.934], [6.863, 10.134, 5.954], [1.486, 8.868, 5.37], [2.086, 6.846, 7.868], [8.021, 5.904, 9.767], [5.209, 7.029, 9.854], [3.772, 10.172, 5.701], [5.351, 4.299, 8.57], [9.489, 7.989, 4.786], [1.41, 5.9, 4.602], [3.771, 1.796, 8.58], [10.801, 0.99, 3.762], [0.745, 3.481, 5.024], [6.873, 7.646, 3.96], [5.274, 9.971, 9.367], [6.746, 4.281, 6.271], [1.274, 3.586, 8.238], [4.392, 7.752, 5.532], [2.886, 4.713, 10.343]]}}, "structure_relaxed_by_dft": {"cubic_cell_side_angstrom": 10.882, "positions_angstrom": {"C": [[1.742, 4.067, 0.963], [3.823, 6.768, 7.183], [4.905, 1.376, 4.373], [4.841, 7.505, 8.07], [9.174, 1.807, 4.269], [10.285, 7.036, 6.274], [9.996, 2.526, 7.187], [3.473, 6.886, 0.993], [3.417, 2.277, 1.907], [4.975, 4.965, 1.127], [2.167, 10.251, 6.697], [0.357, 7.156, 0.255], [7.998, 6.253, 0.586], [2.619, 2.636, 7.37], [7.242, 1.181, 6.262], [5.712, 8.655, 10.489], [4.186, 3.312, 9.764], [9.485, 5.675, 8.762], [0.027, 3.773, 6.86], [5.638, 2.537, 4.262], [2.431, 4.278, 4.739], [5.866, 5.878, 6.504], [5.75, 6.554, 5.079], [0.743, 2.552, 9.942], [5.36, 3.659, 5.117], [1.681, 5.286, 8.986], [0.056, 9.035, 4.166], [1.146, 1.709, 4.794], [7.84, 9.22, 1.77], [7.817, 9.255, 4.671], [6.382, 5.826, 8.977], [10.376, 10.202, 3.276], [1.977, 6.345, 2.94], [8.593, 6.924, 3.541], [4.191, 5.914, 0.137], [6.048, 1.984, 1.406], [6.185, 1.833, 7.082], [1.564, 2.681, 0.359], [2.104, 8.21, 9.151], [10.474, 7.779, 1.213], [4.431, 5.364, 7.017], [6.215, 6.749, 7.695], [3.203, 8.947, 4.476], [4.248, 7.521, 2.209], [4.24, 1.097, 5.668], [2.421, 1.74, 0.921], [5.247, 9.288, 6.421], [2.035, 9.4, 1.325], [9.618, 2.062, 2.826], [8.275, 1.375, 3.128], [8.465, 4.423, 5.727], [7.209, 4.554, 2.997], [6.326, 3.128, 7.609], [4.564, 10.314, 1.762], [4.851, 1.379, 6.996], [5.76, 7.465, 2.377], [3.347, 6.342, 2.411], [3.579, 0.093, 9.55], [4.238, 5.088, 2.526], [4.748, 9.009, 7.865], [1.009, 7.101, 6.135], [10.741, 4.775, 3.832]], "H": [[10.022, 7.652, 7.151], [9.632, 3.034, 2.342], [10.567, 1.587, 7.245], [6.833, 1.228, 5.224], [6.37, 0.128, 9.11], [6.723, 1.361, 0.816], [7.061, 7.432, 7.535], [9.484, 2.651, 8.153], [10.594, 2.884, 10.144], [0.678, 1.491, 9.665]], "Si": [[0.827, 5.158, 2.202], [3.679, 3.907, 6.065], [6.923, 2.696, 2.85], [0.455, 9.08, 2.219], [6.061, 9.054, 1.311], [5.559, 5.079, 3.908], [6.62, 5.735, 1.598], [2.884, 9.655, 8.354], [3.041, 10.852, 0.512], [2.102, 7.928, 0.109], [2.922, 3.815, 2.837], [3.437, 9.106, 2.605], [8.479, 10.319, 3.08], [8.71, 7.518, 1.671], [8.716, 2.448, 5.871], [2.184, 1.221, 6.141], [8.795, 5.106, 3.955], [4.742, 1.065, 2.496], [0.083, 6.017, 9.678], [4.796, 3.123, 0.67], [9.719, 5.257, 6.93], [6.901, 10.122, 5.973], [1.494, 8.892, 5.387], [2.082, 6.846, 7.868], [8.029, 5.899, 9.767], [5.215, 7.034, 9.864], [3.775, 10.19, 5.727], [5.266, 4.338, 8.571], [9.498, 8.004, 4.749], [1.396, 5.906, 4.606], [3.753, 1.789, 8.615], [10.78, 1.007, 3.778], [0.759, 3.488, 5.041], [6.883, 7.643, 3.972], [5.307, 9.984, 9.352], [6.768, 4.308, 6.254], [1.265, 3.58, 8.258], [4.406, 7.76, 5.529], [2.889, 4.728, 10.348]]}}, "run_times": ["melt and quenches on learned NEPs in LAMMPS, and an anneal on PET-MAD-S 1.6, 6 runs (109 to 111 atoms): 5,133 to 5,765 s each on 4 vCPUs (AMD EPYC).", "r²SCAN+rVV10 relaxation in VASP, 6 runs (109 to 111 atoms): 401 to 1,188 s each on 16 vCPUs (AMD EPYC, Intel Xeon).", "r²SCAN response to a field in VASP, 3 runs (109 atoms): 863 to 2,049 s each on 16 vCPUs (AMD EPYC, Intel Xeon).", "a step, with no result: 9,388 s on 16 vCPUs (AMD EPYC).", "r²SCAN+rVV10 elastic constants in VASP, 6 runs (109 to 111 atoms): 977 to 1,492 s each on 16 vCPUs (AMD EPYC).", "HSE06 levels in VASP, 4 runs (109 atoms): 80 to 166 s each on 16 vCPUs (AMD EPYC, Intel Xeon).", "r²SCAN optical spectrum in VASP, 4 runs (109 atoms): 394 to 432 s each on 16 vCPUs (AMD EPYC, Intel Xeon).", "r²SCAN+rVV10 force constants in VASP, with no result: 382 s on 16 vCPUs (Intel Xeon).", "r²SCAN+rVV10 force constants in VASP (109 atoms): 1,314 s on 16 vCPUs (AMD EPYC).", "r²SCAN response to a field in VASP, with no result: 187 s on 16 vCPUs (AMD EPYC)."]}